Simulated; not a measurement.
{"formula": "La3Ir2PdSn3", "space_group": "P-62m", "property": "Bader charges", "method": {"name": "r²SCAN, with Bader's analysis of the density", "program": "our DFT code", "known_error": "In our tests on over 100 crystals, our DFT code's and VASP's mean charges of an element differed by 0.01 e in the median, and by about 0.3 e at most, in perchlorates, where our DFT code's match a calculation with all the electrons."}, "notes": ["A Bader charge is not an oxidation state: in a salt it's usually smaller, and in an alloy it also counts how the atoms share the space.", "Our own script averages the atoms' charges, and gives any maximum of the density on a bond between two like atoms of a non-metal or metalloid to those atoms.", "Electrons between the atoms, as in an electride, count as an atom's unless the density has a maximum there.", "The values leave out spin–orbit coupling."], "structure": {"cell": {"a": 7.569, "c": 4.23}, "sites": [["La", "3f", 0.4194, 0, 0], ["Ir", "2d", "1/3", "2/3", 0.5], ["Pd", "1a", 0, 0, 0], ["Sn", "3g", 0.7493, 0, 0.5]], "relaxed_in": "r²SCAN", "starting_structure": "a calculated one from the Open Quantum Materials Database"}, "values": {"mean_charges_e": {"La": 1.46, "Ir": -1.57, "Pd": -0.97, "Sn": -0.08}, "mean_basin_volumes_Å3": {"La": 21.1, "Ir": 27.0, "Pd": 21.6, "Sn": 23.6}}, "ground_state": {"method": "r²SCAN", "program": "our DFT code", "energy_above_hull_meV_per_atom": 25, "magnetic_order": "none"}, "run_times": {"this_property": ["Our DFT code, r²SCAN single point with Bader charges (9 atoms, 588 k-points): 39 s on 4 vCPUs (AMD EPYC)."]}}